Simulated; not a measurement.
{"formula": "Mg2TeSe", "space_group": "Cm", "property": "large polarons", "method": {"name": "r²SCAN+rVV10, by Fröhlich's model and Feynman's solution of it, from the band masses, the Born charges and the vibrations at Γ, with the response to a field in r²SCAN", "program": "dft", "known_error": "In our tests on six simple semiconductors and halides, the electrons' coupling lay within 20% of the value that follows from measurements in five (listed by Devreese, arXiv:cond-mat/0004497) and was half of it in CuCl (whose measured phonon we took from memory), and holes, edges of d or f bands and compounds of Pb, Bi or Po weren't tested."}, "notes": ["Spin–orbit coupling is left out. Where an edge is made of the levels of Te or Se, other than s levels, it can change that carrier's mass severalfold, and the other values change with the mass.", "Masses are in electron masses, at the polar phonons' energy from each band edge, and α is the Fröhlich coupling. The model leaves out short-range forces, which can trap a carrier whatever its α.", "Here k is in the reciprocal vectors of the cell that is given.", "The remaining notes are on the crystal's structure and ground state.", "The gap in r²SCAN+rVV10 is typically 20 to 30% too narrow, by our tests.", "With spin–orbit coupling a gap in r²SCAN+rVV10 is usually too narrow, so it needn't be nearer the real one than the gap without."], "structure": {"cell": {"a": 14.476, "b": 4.377, "c": 7.567, "beta": 100.3}, "sites": [["Mg", "2a", 0, 0, 0], ["Mg", "2a", 0.2345, 0, 0.7426], ["Mg", "2a", 0.4795, 0, 0.4596], ["Mg", "2a", 0.7451, 0, 0.2121], ["Te", "2a", 0.4294, 0, 0.7971], ["Te", "2a", 0.6741, 0, 0.5307], ["Se", "2a", 0.1814, 0, 0.0488], ["Se", "2a", 0.9257, 0, 0.2862]], "relaxed_in": "r²SCAN+rVV10", "starting_structure": "a calculated one from the Alexandria database"}, "values": {"electron_frohlich_coupling": 0.617, "electron_polaron_binding_meV": 24, "electron_polaron_mass_m_e": 0.23, "hole_frohlich_coupling": 1.5, "hole_polaron_binding_meV": 60, "hole_polaron_mass_m_e": 1.2, "mean_longitudinal_polar_phonon_meV": 39}, "ground_state": {"method": "r²SCAN+rVV10", "program": "dft", "energy_above_hull_meV_per_atom": 26, "magnetic_order": "none"}, "notes_on_the_results": {"notes": ["ε∞ is 4.67 and ε₀ is 7.05, and 1/ε∞ − 1/ε₀, as a mean over directions, is 0.0721. The longitudinal polar modes that screen most lie at about 40 meV.", "Electrons, at Γ: the conductivity mass is 0.21, and α uses ⟨√m⟩² = 0.21. Summed over the polar modes, α is 0.62, and with a mean phonon of 39 meV the length √(ħ/2mω) is 21.5 Å. The polaron is bound by 24.3 meV, and its mass is 0.23.", "Holes, at a point near k = (0.8, 0, −0.29): the conductivity mass is 0.77, and α uses ⟨√m⟩² = 1.2. Summed over the polar modes, α is 1.50, and with a mean phonon of 39 meV the length √(ħ/2mω) is 8.8 Å. The polaron is bound by 60.0 meV, and its mass is 1.2. With the band's anisotropy, the coupling is taken to add to the polaron's mass as α = 2.35 would in a round band. By direction and band, the masses run from about 0.29 to 6.7 or more, so one mass stands for them only roughly."]}, "run_times": {"this_property": ["r²SCAN+rVV10 finite-difference Γ-point phonons with their ground state (8 atoms, 72 k-points): 94 s on 16 vCPUs (AMD EPYC).", "r²SCAN DFPT permittivity and Born charges with their ground state (8 atoms, 72 k-points, further k-points of its own for the field's response): 25 s on 16 vCPUs (AMD EPYC).", "r²SCAN+rVV10 single point with band energies, 2 runs (8 atoms, 48 k-points): 11 s (bands at 105 k-points) and 17 s (bands at 197 k-points) on 16 vCPUs (AMD EPYC).", "r²SCAN+rVV10 single point with band energies (8 atoms, 48 k-points, bands at 1 k-point): 13 s on 4 vCPUs (AMD EPYC).", "Together these used 40 vCPU-minutes."]}}